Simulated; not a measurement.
{"conductor": "NiAl (CsCl type)", "space_group": "Pm-3m (221)", "shape": "a free-standing (110) film", "atoms_in_the_bare_cut's_repeat": "Al6Ni6", "cover_on_the_upper_face": "Cl", "nominal_thickness_nm_at_r²SCAN's_lattice": 1.21, "series": ["The (110) films of NiAl (CsCl type), with Cl on the upper face", "Covers on the 1.21 nm (110) film of NiAl (CsCl type)"], "about": "The ballistic conductance counts the channels that are open along the current, with the atoms at rest. It's the most that this perfect periodic structure could pass, with ideal contacts, and isn't a resistivity: a real line conducts far less once it's longer than a mean free path, and roughness can scatter its surface's states most.", "method": "Plane-wave PAW DFT in VASP, in r²SCAN, PBEsol and RPBE, at 450 eV, with the datasets Al, Cl and Ni, about 13 Å of vacuum and no dipole correction. The structure is r²SCAN's, and in PBEsol and RPBE it's scaled evenly to that method's own bulk volume, without being relaxed again. The self-consistent run, which gives the work function, has a Gaussian smearing of 0.06 eV, and k-points that span 60 Å or more. In its fixed potential we took the bands and their slopes at 1576 k-points in r²SCAN, on a mesh that is 3 times as fine near the Fermi level. Our own script then continued each level linearly across its cell of that mesh, found the chemical potential at 300 K, and averaged the number of open channels over the electrons' energies. The bulk's values are calculated likewise, along the same direction. The nominal thickness is that of a layer that holds the conductor's atoms at the bulk's mean volume for an atom. The adsorption energy is over the bare film and half of a molecule of Cl2, at 0 K and with no zero-point energy, so a negative one binds. 1 fΩ m² is 10⁻¹⁵ Ω m², and one quantum is 77.5 µS.", "structure_found_by": "It's a flat cut through the crystal. It keeps r²SCAN's bulk lattice along its plane, in the shortest repeat. PBEsol relaxed all its atoms, both as cut and from a shaken start with no symmetry. The shaken one ended no lower, to within 5 meV, so r²SCAN then relaxed the other. Longer repeats and other packings weren't searched, so it needn't be the lowest form, and a real film might reconstruct or break up. One Cl atom in each repeat was then set on the upper face at 6 places in turn, and the whole film was shaken and relaxed in PBEsol. Those ended up to 0.00 eV apart, and r²SCAN relaxed the lowest, in any symmetry that it nearly had and that cost it no energy. Other coverages, other orders and starts beneath the face weren't tried. The cover has one atom in each repeat of the bare film, or 8.6 per nm². It's perfectly ordered, so it changes the bands but scatters nothing. Its atoms lie 2.9 Å apart, in rows that are 4.0 Å apart and run at 0° to [001] and 90° to [1-10]. r²SCAN's relaxation has 0.1 eV of smearing, and k-points that span 40 Å or more. With those it also tried a start with parallel moments and one with mixed signs. No moment of 0.1 μB stayed that lowers the cell by 3 meV, so the final runs start with no spin.", "tests": "Our sums gave free electrons' exact conductance within 1% in one, two and three dimensions, but they can miscount at a node or a small gap, usually upwards, unless the mesh there is very fine. Several metals' bulk conductances are within about 1% of those that a second code, our DFT code, gave by another method, and CoSi's and CuAl2's within 3%. A finer mesh moved most tested bulks' by at most about 1%. In seven films, of Cu, Ru, Mo, NiAl, MoP, CoSi and NbAs, a cutoff of 600 eV, 5 Å more vacuum, denser k-points or a finer mesh for the bands moved r²SCAN's conductance by at most 1.1%, its excess energy by 0.4% and its work function by 0.03 eV (0.7%). ", "lab_check": "The conductance hasn't been checked against measurements. The work functions missed our check, on 24 clean faces of ten elements, in films of 1.5 nm or more, against Derry, Kern and Worth's recommended values (as arXiv:1902.07811 quotes them). On average r²SCAN's were 0.28 eV (5.9%) off, PBEsol's 0.20 eV (4.2%) and RPBE's 0.41 eV (8.7%), mostly too low, where our mark was 5%. Their changes between faces were 38 to 43% off, against a mark of 35%, though about 89% had the right sign.", "results": {"r²SCAN": {"ballistic_conductance_along": {"[001]": {"in_quanta_of_2e2_over_h_per_nm_of_width": 13.9, "per_area_of_the_cross_section_per_fOhm_m2": 0.886, "the_bulk's_per_fOhm_m2": 0.988, "over_the_bulk's": 0.897, "over_the_bare_film's": 0.871, "quanta_with_the_chemical_potential_shifted_by_eV": {"-0.2": 13.2, "-0.1": 13.9, "+0.1": 13.8, "+0.2": 13.5}, "conductivity_over_the_bulk's_if_all_states_had_one_lifetime": 0.687}, "[1-10]": {"in_quanta_of_2e2_over_h_per_nm_of_width": 10.4, "per_area_of_the_cross_section_per_fOhm_m2": 0.664, "the_bulk's_per_fOhm_m2": 1.03, "over_the_bulk's": 0.646, "over_the_bare_film's": 0.755, "quanta_with_the_chemical_potential_shifted_by_eV": {"-0.2": 9.55, "-0.1": 9.78, "+0.1": 10.9, "+0.2": 11.2}, "conductivity_over_the_bulk's_if_all_states_had_one_lifetime": 0.474}}, "density_of_states_at_the_chemical_potential_per_eV_and_atom_of_the_conductor": 0.438, "the_bulk's_density_of_states": 0.391, "mean_of_the_two_faces'_work_functions_eV": 4.76, "adsorption_energy_eV_per_atom": -1.74}, "PBEsol": {"lengths_scaled_by": 1.0003, "ballistic_conductance_along": {"[001]": {"in_quanta_of_2e2_over_h_per_nm_of_width": 14.2, "per_area_of_the_cross_section_per_fOhm_m2": 0.905, "the_bulk's_per_fOhm_m2": 0.995, "over_the_bulk's": 0.909, "over_the_bare_film's": 0.894, "quanta_with_the_chemical_potential_shifted_by_eV": {"-0.2": 13.2, "-0.1": 14.0, "+0.1": 13.9, "+0.2": 13.3}, "conductivity_over_the_bulk's_if_all_states_had_one_lifetime": 0.695}, "[1-10]": {"in_quanta_of_2e2_over_h_per_nm_of_width": 10.7, "per_area_of_the_cross_section_per_fOhm_m2": 0.682, "the_bulk's_per_fOhm_m2": 1.03, "over_the_bulk's": 0.661, "over_the_bare_film's": 0.765, "quanta_with_the_chemical_potential_shifted_by_eV": {"-0.2": 9.55, "-0.1": 9.82, "+0.1": 11.2, "+0.2": 11.3}, "conductivity_over_the_bulk's_if_all_states_had_one_lifetime": 0.481}}, "density_of_states_at_the_chemical_potential_per_eV_and_atom_of_the_conductor": 0.464, "the_bulk's_density_of_states": 0.401, "mean_of_the_two_faces'_work_functions_eV": 4.72, "adsorption_energy_eV_per_atom": -1.73}, "RPBE": {"lengths_scaled_by": 1.0186, "ballistic_conductance_along": {"[001]": {"in_quanta_of_2e2_over_h_per_nm_of_width": 13.9, "per_area_of_the_cross_section_per_fOhm_m2": 0.874, "the_bulk's_per_fOhm_m2": 0.966, "over_the_bulk's": 0.905, "over_the_bare_film's": 0.891, "quanta_with_the_chemical_potential_shifted_by_eV": {"-0.2": 12.9, "-0.1": 13.6, "+0.1": 13.8, "+0.2": 13.2}, "conductivity_over_the_bulk's_if_all_states_had_one_lifetime": 0.692}, "[1-10]": {"in_quanta_of_2e2_over_h_per_nm_of_width": 10.7, "per_area_of_the_cross_section_per_fOhm_m2": 0.672, "the_bulk's_per_fOhm_m2": 0.997, "over_the_bulk's": 0.674, "over_the_bare_film's": 0.768, "quanta_with_the_chemical_potential_shifted_by_eV": {"-0.2": 9.45, "-0.1": 9.79, "+0.1": 11.2, "+0.2": 11.0}, "conductivity_over_the_bulk's_if_all_states_had_one_lifetime": 0.496}}, "density_of_states_at_the_chemical_potential_per_eV_and_atom_of_the_conductor": 0.497, "the_bulk's_density_of_states": 0.425, "mean_of_the_two_faces'_work_functions_eV": 4.64, "adsorption_energy_eV_per_atom": -1.33}}, "agreement_on_the_conductance_per_area": {"[001]": {"range_across_methods_as_percent_of_their_mean": 3, "it_is": "below the bulk's in every method"}, "[1-10]": {"range_across_methods_as_percent_of_their_mean": 3, "it_is": "below the bulk's in every method"}}, "inside_the_film": {"about": "In r²SCAN. The shares of the conductance along [001] weigh each state by its projections on the atoms' spheres, which favour d orbitals.", "layers": 6, "spacings_of_the_top_layers_in_the_bulk_and_here_A": [[2.023, 1.971], [2.023, 2.044], [2.023, 2.032]], "the_cover": {"atoms_per_nm2": 8.6, "height_over_the_conductor's_highest_atom_A": 1.73, "bonds_within_1.25_times_its_shortest_A": {"Ni": [2.31], "Al": [2.42, 2.42]}, "percent_of_the_conductance": 1.7}, "percent_of_the_conductance_by_layer_from_the_top": [["AlNi", 13.7], ["AlNi", 15.9], ["AlNi", 15.9], ["AlNi", 16.2], ["AlNi", 16.2], ["AlNi", 20.4]]}, "structure_in_r²SCAN": {"repeat_A": [[2.8616, 0.0, 0.0], [0.0, 4.0469, 0.0]], "currents'_directions": {"[001]": [1.0, 0.0, 0.0], "[1-10]": [0.0, 1.0, 0.0]}, "atoms_A": [["Al", 1.528, -0.039, 7.389], ["Ni", 0.097, 1.985, 7.564], ["Al", 1.528, 1.981, 9.477], ["Ni", 0.097, -0.04, 9.502], ["Al", 1.528, -0.056, 11.509], ["Ni", 0.097, 1.967, 11.49], ["Al", 1.528, 1.964, 13.542], ["Ni", 0.097, -0.067, 13.521], ["Al", 1.528, -0.036, 15.515], ["Ni", 0.097, 1.986, 15.636], ["Al", 1.528, 1.934, 17.676], ["Ni", 0.097, -0.134, 17.415], ["Cl", 0.097, 1.039, 19.41]]}, "notes_on_the_results": {"doubts": ["Cl atoms this close in their rows probably repel one another, so they bind more weakly than in a sparser cover, and their overlap may be much of the change in conductance."]}, "run_times": ["r²SCAN relaxation of a bulk crystal, in VASP, 2 runs (2 atoms): 11 to 27 s each on 16 vCPUs (AMD EPYC).", "r²SCAN bands of a bulk crystal, in VASP (2 atoms): 209 s on 16 vCPUs (AMD EPYC).", "PBEsol relaxation of a bulk crystal, in VASP, 2 runs (2 atoms): 7 to 8 s each on 16 vCPUs (AMD EPYC).", "PBEsol bands of a bulk crystal, in VASP (2 atoms): 84 s on 16 vCPUs (AMD EPYC).", "RPBE relaxation of a bulk crystal, in VASP, 2 runs (2 atoms): 8 to 10 s each on 16 vCPUs (AMD EPYC).", "RPBE bands of a bulk crystal, in VASP (2 atoms): 85 s on 16 vCPUs (AMD EPYC).", "PBEsol relaxation of a film, in VASP, 9 runs (12 to 13 atoms): 63 to 1,264 s each on 16 vCPUs (AMD EPYC, Intel Xeon).", "r²SCAN relaxation of a film, in VASP, 2 runs (12 to 13 atoms): 312 to 492 s each on 16 vCPUs (AMD EPYC).", "r²SCAN single point of a film, in VASP, 5 runs (12 to 13 atoms): 300 to 635 s each on 16 vCPUs (AMD EPYC, Intel Xeon).", "r²SCAN bands of a film, in VASP, 2 runs (12 to 13 atoms): 5,178 to 5,551 s each on 16 vCPUs (AMD EPYC).", "r²SCAN single point of a bulk crystal, in VASP (2 atoms): 75 s on 16 vCPUs (AMD EPYC).", "PBEsol bands of a film, in VASP, 2 runs (12 to 13 atoms): 2,808 to 2,910 s each on 16 vCPUs (AMD EPYC).", "PBEsol single point of a bulk crystal, in VASP (2 atoms): 38 s on 16 vCPUs (AMD EPYC).", "RPBE bands of a film, in VASP, 2 runs (12 to 13 atoms): 2,500 to 3,564 s each on 16 vCPUs (AMD EPYC).", "RPBE single point of a bulk crystal, in VASP (2 atoms): 42 s on 16 vCPUs (AMD EPYC).", "PBEsol relaxation of a film, in VASP, which ended unfinished, 2 runs (13 atoms): 1,243 to 1,720 s each on 16 vCPUs (Intel Xeon).", "r²SCAN relaxation of a molecule, in VASP, 2 runs (2 atoms): 20 to 36 s each on 16 vCPUs (Intel Xeon).", "r²SCAN single point of a molecule, in VASP (2 atoms): 18 s on 16 vCPUs (AMD EPYC).", "PBEsol single point of a film, in VASP (12 atoms): 135 s on 16 vCPUs (Intel Xeon).", "PBEsol relaxation of a molecule, in VASP, 2 runs (2 atoms): 10 to 11 s each on 16 vCPUs (Intel Xeon).", "PBEsol single point of a molecule, in VASP (2 atoms): 6 s on 16 vCPUs (Intel Xeon).", "RPBE single point of a film, in VASP (12 atoms): 164 s on 16 vCPUs (AMD EPYC).", "RPBE relaxation of a molecule, in VASP, 2 runs (2 atoms): 8 to 14 s each on 16 vCPUs (AMD EPYC).", "RPBE single point of a molecule, in VASP (2 atoms): 9 s on 16 vCPUs (AMD EPYC)."]}